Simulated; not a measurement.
{"formula": "Zr2Pd2P3", "space_group": "C2/m", "property": "relaxed structure and formation energy", "method": {"name": "r²SCAN", "program": "dft", "known_error": "On compounds other than oxides and halides in our tests, it missed measured formation enthalpies by 0.06 eV per atom and volumes by 1.6% on average. Its competing phases and elements may have used any of our builds. Put on one zero, their energies agreed within 0.13 meV per atom in nine of ten, but about one magnetic run in fifty ended in another state."}, "notes": ["A learned potential took the relaxation's first steps, and DFT finished it. No distortion of lower symmetry was looked for, except any that an order of spins or orbitals brings, so the crystal may be unstable against one.", "The hull is built from a list of measured and predicted phases of these elements, in the same method. Most of those were relaxed by a learned potential and then loosely by DFT, which in a few left the potential's cell as it was.", "In our tests the cohesive energies of 22 transition metals missed by 0.4 eV per atom on average, and a compound carries its elements' errors in proportion.", "The states at the Fermi level are averaged over about 0.1 eV.", "A label such as Zr1 counts that element's sites, in the structure's order.", "Our list of phases has no other structure of this formula, so none was compared."], "structure": {"cell": {"a": 13.918, "b": 3.786, "c": 10.737, "beta": 123.82}, "sites": [["Zr", "4i", 0.1081, 0, 0.4539], ["Zr", "4i", 0.2405, 0, 0.8448], ["Pd", "4i", 0.0905, 0, 0.1661], ["Pd", "4i", 0.4469, 0, 0.1953], ["P", "4i", 0.1248, 0, 0.974], ["P", "4i", 0.3277, 0, 0.6723], ["P", "4i", 0.4121, 0, 0.3821]], "relaxed_in": "r²SCAN", "before_relaxation": {"source": "a calculated one from the Alexandria database", "space_group": "C2/m", "cell": {"a": 13.951, "b": 3.803, "c": 10.788, "beta": 124.01}, "sites": [["Zr", "4i", 0.1055, 0, 0.4524], ["Zr", "4i", 0.2392, 0, 0.8428], ["Pd", "4i", 0.0916, 0, 0.1666], ["Pd", "4i", 0.4462, 0, 0.1935], ["P", "4i", 0.1242, 0, 0.9735], ["P", "4i", 0.3273, 0, 0.6705], ["P", "4i", 0.4091, 0, 0.3801]]}}, "values": {"formation_energy_eV_per_atom": -1.069, "energy_above_hull_meV_per_atom": 38, "cohesive_energy_eV_per_atom": 5.32, "band_gap_eV": 0.0, "states_at_fermi_level_per_eV_per_atom": 0.26, "unenhanced_sommerfeld_coefficient_mJ_per_K2_per_mol_of_atoms": 0.62, "density_g_per_cm3": 6.9, "volume_Å3_per_atom": 16.79, "magnetic_order": "none", "dimensions_of_bonding": 3, "is_polar": false, "nearest_neighbours_Å": {"Pd–P": 2.31, "Zr–P": 2.61}, "neighbours": {"Zr1": "7 P at 2.62 to 3.05 Å, 3 Pd (1 at 2.96 and 2 at 3.06 Å) and 4 Zr (1 at 3.52, 1 at 3.65 and 2 at 3.79 Å)", "Zr2": "6 P at 2.61 to 2.88 Å, 5 Pd (2 at 3.05, 2 at 3.07 and 1 at 3.22 Å) and 5 Zr (1 at 3.52, 2 at 3.71 and 2 at 3.79 Å) [ZrP₆ octahedron, uneven bonds, angles 80 to 96°]", "Pd1": "4 P (1 at 2.36, 2 at 2.39 and 1 at 2.49 Å), 3 Pd (2 at 2.89 and 1 at 3.01 Å) and 3 Zr (1 at 2.96 and 2 at 3.07 Å) [PdP₄ tetrahedron, angles 103 to 113°]", "Pd2": "4 P (1 at 2.31, 2 at 2.42 and 1 at 2.63 Å), 2 Pd at 2.89 Å and 5 Zr (2 at 3.05, 2 at 3.06 and 1 at 3.22 Å) [PdP₄ tetrahedron, uneven bonds, angles 103 to 117°]", "P1": "4 Pd (1 at 2.36, 2 at 2.42 and 1 at 2.49 Å) and 3 Zr (2 at 2.61 and 1 at 2.65 Å)", "P2": "3 Pd (2 at 2.39 and 1 at 2.63 Å) and 4 Zr (1 at 2.62, 1 at 2.72 and 2 at 2.75 Å)", "P3": "1 Pd at 2.31 Å, 1 P at 2.35 Å (Pd–P–P 110°) and 6 Zr (2 at 2.70, 2 at 2.88 and 2 at 3.05 Å)"}, "lowest_mixture_of_other_formulas": [{"formula": "ZrP", "space_group": "P6_3/mmc", "share_of_atoms": 0.571, "formation_energy_eV_per_atom": -1.557, "structure_is_from": "the Materials Project"}, {"formula": "Pd3P", "space_group": "Pnma", "share_of_atoms": 0.343, "formation_energy_eV_per_atom": -0.509, "structure_is_from": "the Materials Project"}, {"formula": "PdP2", "space_group": "C2/c", "share_of_atoms": 0.086, "formation_energy_eV_per_atom": -0.497, "structure_is_from": "the Materials Project"}], "energy_above_that_mixture_meV_per_atom": 38}, "notes_on_the_results": {"notes": ["Through its 7 P, Zr1 shares faces with 4 Zr, edges with 5 Zr and 3 Pd, and corners with 6 Zr and 7 Pd. Through its 6 P, Zr2 shares a face with 1 Zr, edges with 5 Zr and 5 Pd, and corners with 6 Zr (Zr–P–Zr 136 to 139°) and 7 Pd. Through its 4 P, Pd1 shares edges with 3 Zr and 3 Pd, and corners with 8 Zr and 4 Pd (Pd–P–Pd 105 to 117°). Through its 4 P, Pd2 shares edges with 5 Zr and 2 Pd, and corners with 6 Zr and 4 Pd (Pd–P–Pd 103 to 117°).", "The formation energy is relative to ω-Zr (lower in r²SCAN than its usual form), fcc Pd (ferromagnetic in r²SCAN, unlike the real metal; the moments lower that metal by about 10 meV per Pd atom) and black P (measured enthalpies usually start from red P or else from white P, which lies higher).", "No lower state came from starting with parallel or opposed spins.", "It has no gap, as the valence and conduction bands overlap, by at least 0.63 eV."]}, "run_times": {"relaxation_and_ground_state": ["The learned potential PET-MAD, first guess at the structure, which DFT may not use (14 atoms): 20 s on 4 vCPUs (AMD EPYC).", "r²SCAN single point, 2 runs (14 atoms): 20 s (144 k-points, light settings) and 22 s (48 k-points, spin-polarised) on 4 vCPUs (AMD EPYC).", "r²SCAN single point, 9 runs: from 10 s (14 atoms, 144 k-points, spin-polarised, light settings) to 31 s (28 atoms, 72 k-points, spin-polarised, light settings) on 16 vCPUs (AMD EPYC), summing to 2.4 min.", "r²SCAN relaxation (14 atoms, 180 k-points, 7 steps): 20 s on 16 vCPUs (AMD EPYC).", "r²SCAN single point with band energies, 3 runs (14 atoms, 225 k-points): from 10 s (bands at 15 k-points) to 15 s (bands at 283 k-points) on 16 vCPUs (AMD EPYC), summing to 39 s.", "Together these used 59 vCPU-minutes."]}}